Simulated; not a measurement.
{"formula": "Sr2HfTiO6", "space_group": "Fm-3m", "property": "large polarons", "method": {"name": "r²SCAN, by Fröhlich's model and Feynman's solution of it, from the band masses, the Born charges and the vibrations at Γ", "program": "dft", "known_error": "In our tests on six simple semiconductors and halides, the electrons' coupling lay within 20% of the value that follows from measurements in five (listed by Devreese, arXiv:cond-mat/0004497) and was half of it in CuCl (whose measured phonon we took from memory), and holes, edges of d or f bands and compounds of Pb, Bi or Po weren't tested."}, "notes": ["Spin–orbit coupling is left out. Where an edge is made of the levels of Hf, other than s levels, it can change that carrier's mass severalfold, and the other values change with the mass.", "Masses are in electron masses, at the polar phonons' energy from each band edge, and α is the Fröhlich coupling. The model leaves out short-range forces, which can trap a carrier whatever its α.", "The remaining notes are on the crystal's structure and ground state.", "In a wide-gap oxide of Ti, V, Nb, Ta, Mo or W, the gap in r²SCAN is typically 0 to 15% below the measured edge of absorption, by our tests."], "caution": "Some of these results are doubtful; see the notes after them.", "values": {"electron_frohlich_coupling": null, "electron_polaron_binding_meV": null, "electron_polaron_mass_m_e": null, "hole_frohlich_coupling": null, "hole_polaron_binding_meV": null, "hole_polaron_mass_m_e": null, "mean_longitudinal_polar_phonon_meV": null}, "structure": {"cell": {"a": 8.02}, "sites": [["Sr", "8c", 0.25, 0.25, 0.25], ["Hf", "4a", 0, 0, 0], ["Ti", "4b", 0.5, 0.5, 0.5], ["O", "24e", 0.2565, 0, 0]], "relaxed_in": "r²SCAN", "starting_structure": "a calculated one from the Alexandria database"}, "ground_state": {"method": "r²SCAN", "program": "dft", "energy_above_hull_meV_per_atom": 23, "magnetic_order": "none"}, "notes_on_the_results": {"notes": ["A vibration at Γ is imaginary, at 132i cm⁻¹, so the crystal would distort. That vibration's kinetic energy is 100% O.", "ε∞ is 4.73. What follows is for the undistorted crystal, and leaves out any vibration that stays imaginary with the long wave's own field. By the others, 1/ε∞ − 1/ε₀, as a mean over directions, is 0.203. The longitudinal polar modes that screen most lie between 39 and 95 meV. Of all this, only ε∞ counts as a value.", "Electrons, at Γ: the conductivity mass is 0.76, and α uses ⟨√m⟩² = 0.87, over 3 bands. Summed over the polar modes, α is 2.61, and with a mean phonon of 74 meV the length √(ħ/2mω) is 7.7 Å. The polaron is bound by 201 meV, and its mass is 1.4. The bands' mixing, which is left out, would make the polaron heavier. By direction and band, the masses run from about 0.47 to 5.3 or more, so one mass stands for them only roughly. None of these numbers for the electrons counts as a value, since the crystal would distort.", "Holes, at Γ: the conductivity mass is 1.9, and α uses ⟨√m⟩² = 1.8, over 3 bands. Summed over the polar modes, α is 3.73, and with a mean phonon of 74 meV the length √(ħ/2mω) is 5.4 Å. The polaron is bound by 291 meV, and its mass is 4.6. The bands' mixing, which is left out, would make the polaron heavier. By direction and band, the masses run from about 0.86 to 11 or more, so one mass stands for them only roughly. So heavy a carrier, with so short a length, may really be a small polaron, which this model doesn't describe. None of these numbers for the holes counts as a value, since the crystal would distort."]}, "run_times": {"this_property": ["r²SCAN DFPT Γ-point phonons, permittivity and Born charges with their ground state (10 atoms, 4×4×4 k-mesh, further k-points of its own for the field's response): 42 s on 4 vCPUs (AMD EPYC).", "r²SCAN single point with band energies (10 atoms, 4×4×4 k-mesh, bands at 49 k-points): 9 s on 4 vCPUs (AMD EPYC).", "Together these used 3.4 vCPU-minutes."]}}